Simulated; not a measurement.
{"formula": "Rb2CrNpS4", "space_group": "P2/m", "property": "magnetic ground state among collinear orders", "method": {"name": "r²SCAN+rVV10", "program": "dft", "known_error": "On compounds of Ce, Yb and the actinides in our tests, it told rightly whether a magnet has a net moment or is an antiferromagnet in 29 of 41, and gave moments to 30 of 43 that have no magnetic order."}, "notes": ["The moments are spins alone, and a site's is that within a sphere whose radius is about 0.4 of its atom's shortest bond.", "A label such as S1 counts that element's sites, in the structure's order.", "The values with spin–orbit coupling rest on a further run, with no atom moved and the spins started along c. All the others leave it out. A small change in an actinide's spin doesn't show that the coupling matters little.", "The polarisation is averaged over about 0.1 eV.", "A partly filled 5f shell has several states in r²SCAN, and a calculation can end in one that is up to 0.1 eV per atom above the lowest, with another gap and another ranking of the magnetic orders.", "The moments on neptunium are the spins alone, without the orbital moment, which opposes the spin and is usually as large or larger. The real moments on neptunium, and their order, may be quite different, or they may vanish.", "The ground state's two gaps alone don't show whether spin–orbit coupling has inverted the bands.", "Without a U, r²SCAN+rVV10 can turn an insulating sulfide or selenide with moments into a metal, as r²SCAN did GaV₄S₈ in our tests, though most such metals had no gap in HSE06 either.", "r²SCAN+rVV10 can give a metal moments that are too large, or that the real one lacks, and can choose the wrong order."], "caution": "Some of these results are doubtful; see the notes after them.", "values": {"magnetic_order": "ferromagnetic", "kind_of_order_is_decided_in_this_method": false, "net_moment_μB_per_formula_unit": 7.0, "magnetisation_T": 0.41, "site_moments_μB": {"Cr": 3.08, "Np": 3.48, "S1": -0.08, "S2": -0.06}, "spin_polarisation_at_fermi_level_percent": 100, "whole_band_gap_of_the_insulating_spin_eV": 2.63, "with_spin_orbit": {"sizes_of_spin_moments_μB": {"Cr": 3.1, "Np": 3.3}, "net_spin_moment_μB_per_formula_unit": 6.86}, "without_it_on_the_same_k_points": {"sizes_of_spin_moments_μB": {"Cr": 3.09, "Np": 3.47}, "net_spin_moment_μB_per_formula_unit": 7.0}, "list_of_orders": [{"order": "spins opposed in none of the Cr–Np pairs at 3.89 Å, none of the Np–Np pairs at 3.93 Å and all of the Cr–Np pairs at 7.89 Å", "energy_meV_per_magnetic_atom": -0.9}, {"order": "parallel spins", "energy_meV_per_magnetic_atom": 0}, {"order": "spins opposed in half of the Cr–Np pairs at 3.89 Å, none of the Np–Np pairs at 3.93 Å and half of the Cr–Np pairs at 7.89 Å", "energy_meV_per_magnetic_atom": 4.8}, {"order": "Cr opposed to Np (spins opposed in all of the Cr–Np pairs at 3.89 Å, none of the Np–Np pairs at 3.93 Å and all of the Cr–Np pairs at 7.89 Å)", "energy_meV_per_magnetic_atom": 33}]}, "structure": {"cell": {"a": 6.723, "b": 3.929, "c": 7.918, "beta": 106.97}, "sites": [["Rb", "1a", 0, 0, 0], ["Rb", "1e", 0.5, 0.5, 0], ["Cr", "1f", 0, 0.5, 0.5], ["Np", "1g", 0.5, 0, 0.5], ["S", "2m", 0.2031, 0, 0.6806], ["S", "2n", 0.2443, 0.5, 0.3105]], "relaxed_in": "r²SCAN+rVV10", "starting_structure": "a calculated one from the Alexandria database"}, "ground_state": {"method": "r²SCAN+rVV10", "program": "dft", "energy_above_hull_meV_per_atom": 78}, "notes_on_the_results": {"notes": ["By their coarse meshes of k-points, the list's energies can be several meV off.", "The magnetic order is undecided, since the lowest states are too close to rank with confidence. One of them has opposed spins and no net moment, and the values are for another.", "This is the lowest state found from nine collinear starts. The list's distances and energies, per Cr or Np atom, are from rougher runs with fewer k-points, on the structure relaxed from parallel spins. With the two compared states relaxed and with the full k-points, the best other state lies 1.2 meV per Cr or Np atom higher. The list leaves out further states, from +10.9 up.", "It is a half-metal, with its gap in the minority spin. r²SCAN puts the filled 5f levels of neptunium too high and the empty ones too low, which can close a gap, and then makes its magnetic order and spin polarisation unreliable."]}}